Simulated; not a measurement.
{"material": "amorphous As₂₉Te₇₁", "family": "infrared chalcogenide glasses", "design": {"base": "Te", "second": "As", "second_percent": 29, "third": null, "third_percent": 0, "fourth": null, "fourth_percent": 0}, "nominal_atomic_percent": {"As": 29.0, "Te": 71.0}, "method": "A learned potential (a NEP) made 4 melts of about 100 atoms at 1400 K. The DFT code then cooled them on r²SCAN+rVV10's own forces, from 1200 to 300 K at 14 K/ps under 0.3 GPa, at Γ, with large-core PAW datasets, a cutoff of 300 eV, a smearing of 0.15 eV, steps of 12 fs and a loose convergence of the electrons. It then relaxed the atoms and the volume at 0 K, with its usual datasets. The load was chosen to bring six trial glasses near their measured densities when a learned potential cooled them. So fast a quench leaves more disorder than a real glass has, and the composition may really crystallise or unmix. The DFT code calculated the cells in r²SCAN+rVV10 at Γ, without spin. A cell counts as relaxed if no force is over 0.15 eV/Å. A learned potential proposes how the ions follow a strain or a field, and directions in which it slides are pinned. That can leave one cell's modulus a fifth too high. The moduli are Voigt's averages, an upper bound. Neighbours are counted within 0.4 Å of the sum of their covalent radii but not across four-membered rings, and their means are over the atoms. The mean bond length averages each kind of bond's median. The formation energy is from the elements' crystals, in the same build and at the same cutoff but on their own k-meshes, with no correction. The electrons' responses are plain r²SCAN's. ε∞ and the Born charges are by perturbation theory, on a shifted 2×2×2 mesh. The spectrum is the DFT code's, of independent electrons on a 2×2×2 mesh, with the empty bands raised by HSE06's shift. Tauc's line is fitted where α is 100,000 to 400,000 per cm. The index is at 1550 nm, from that spectrum alone. The index leaves out the defects' absorption, below the Tauc gap or under 0.25 eV in r²SCAN. From that cut up to the foot of the range of Tauc's fit, or to 0.2 eV above the cut if that is higher, ε₂ is capped by a curve of Tauc's form, (1 − cut/E)², which is scaled to meet the spectrum there, so that ε₂ falls to zero with no step. That shape is a choice. The index's standard error holds the cut and the cap still. A nearly gapless cell's index can be a fifth from the others'. In plain r²SCAN the mean gap of the cells is 0.66 eV at Γ, but 0.48 eV on the spectrum's mesh, so a gap at Γ can overstate a cell's band gap.", "check_against_measurements": "None of these values has been checked against measurements.", "density_g_per_cm3": {"mean": 5.393, "standard_error": 0.033, "cells": 4}, "youngs_modulus_gpa": null, "refractive_index": {"mean": 4.175, "standard_error": 0.035, "cells": 4}, "static_dielectric_constant": {"mean": 24.652, "standard_error": 0.972, "cells": 4}, "tauc_gap_ev": {"mean": 0.801, "standard_error": 0.024, "cells": 4}, "mean_coordination": {"mean": 2.36, "standard_error": 0.017, "cells": 4}, "mean_bond_length_angstrom": {"mean": 2.687, "standard_error": 0.001, "cells": 4}, "formation_energy_ev_per_atom": {"mean": 0.113, "standard_error": 0.001, "cells": 4}, "reuss_lower_bound_on_youngs_modulus_gpa": null, "neighbours": {"As": {"As": {"number": 0.897, "median_distance_angstrom": 2.482}, "Te": {"number": 2.121, "median_distance_angstrom": 2.644}}, "Te": {"As": {"number": 0.866, "median_distance_angstrom": 2.644}, "Te": {"number": 1.225, "median_distance_angstrom": 2.808}}}, "spectrum": {"note": "Near and below the gap it includes the defect states that so fast a quench leaves. There one cell's transition can dominate, and so coarse a mesh can exaggerate it.", "photon_energy_ev": [0.3, 0.8, 1.3, 1.8, 2.3, 2.8, 3.3, 3.8], "epsilon_2": [0.0, 0.54, 6.818, 13.938, 17.122, 16.949, 14.926, 12.525]}, "each_cells_hse06_gap_between_levels_at_gamma_ev": [1.054, 0.855, 1.088, 0.894], "hse06_shift_of_the_spectrum_ev": 0.338, "each_cells_refractive_index": [4.085, 4.2, 4.16, 4.254], "notes_on_the_results": {"why_null": "Values of youngs_modulus_gpa and reuss_lower_bound_on_youngs_modulus_gpa that aren't known to be sound are left out.", "remarks": ["HSE06's highest filled and lowest empty levels at Γ may be a defect's.", "HSE06's shift is how much further apart it puts the six levels on each side of the gap, on average, than r²SCAN does.", "Tauc's line is fitted to the cells' mean r²SCAN spectrum of independent electrons, raised by HSE06's shift, where α is 100,000 to 400,000 cm⁻¹.", "The cells that have a spectrum have a mean density of 5.393 g/cm³.", "The index depends on the place and the shape of its cut. With a linear ramp from 0.2 eV below the cut to 0.2 eV above it, in place of the cap, it would be 4.184."]}, "run_times": ["melt and quench on a learned NEP in LAMMPS, and an anneal on PET-MAD-S 1.6, of which only 4 hot melts are used here, 6 runs (97 to 103 atoms): 761 to 1,151 s each on 4 vCPUs (AMD EPYC, Intel Xeon).", "r²SCAN+rVV10 dynamics in the DFT code, for one of a quench's four stages, 16 runs (97 to 103 atoms): 132 to 246 s each on one H100.", "r²SCAN+rVV10 relaxation, 4 runs (97 to 103 atoms): 447 to 718 s each on 8 vCPUs (Intel Xeon).", "r²SCAN optical spectrum and HSE06 levels in the DFT code, 4 runs (97 to 103 atoms): 254 to 525 s each on 16 vCPUs (Intel Xeon).", "r²SCAN+rVV10 elastic constants in the DFT code, with the ions' moves proposed by the learned potential PET-MAD-S 1.6, 4 runs (97 to 103 atoms): 241 to 376 s each on 16 vCPUs (AMD EPYC).", "r²SCAN response to a field in the DFT code, 4 runs (97 to 103 atoms): 25 to 44 s each on one H100.", "r²SCAN+rVV10 force constants in the DFT code, along moves proposed by the learned potential PET-MAD-S 1.6, 4 runs (97 to 103 atoms): 147 to 338 s each on 16 vCPUs (AMD EPYC, Intel Xeon)."]}